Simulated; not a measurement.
{"formula": "BaV(BO3)2", "space_group": "R-3", "property": "refractive index and optical absorption", "method": {"name": "r²SCAN+U by independent particles, moved to HSE06's gap, without excitons, local fields, phonons or spin–orbit coupling", "program": "dft", "known_error": "We have no test on magnets, and in our tests on 54 other crystals with direct gaps over 1.2 eV, it missed the refractive index measured below the gap by 3% on average."}, "notes": ["The onsets share the error of HSE06's gap. In our tests on seven magnetic oxides of Ti or V, HSE06's gap was 0.9 to 2.2 eV wider than the measured one.", "Coordinates of k are in the reciprocal axes of the conventional cell.", "The remaining notes are on the crystal's structure and ground state.", "r²SCAN+U can choose the wrong magnetic order, or give one to a crystal that really has none.", "A U can give moments to a compound with one d electron that really has none, as it does the metal SrVO₃, and VO₂, whose ions really pair."], "caution": "Some of these results are doubtful; see the notes after them.", "structure": {"cell": {"a": 5.019, "c": 16.246}, "sites": [["Ba", "3a", 0, 0, 0], ["V", "3b", 0, 0, 0.5], ["B", "6c", 0, 0, 0.2321], ["O", "18f", 0.0218, 0.4733, 0.9029]], "relaxed_in": "r²SCAN+U (U = 1 eV on V)", "starting_structure": "a calculated one from the Alexandria database"}, "values": {"refractive_index_at_long_wavelengths": 1.94, "electronic_permittivity": 3.78, "refractive_index_at_589_nm": 2.02, "refractive_index_at_589_nm_by_polarisation": {"across c": 2.09, "along c": 1.88}, "birefringence_at_long_wavelengths": 0.166, "birefringence_at_589_nm": 0.207, "abbe_number": 12, "onset_of_direct_absorption_at_1_per_μm_eV": 2.93, "onset_above_band_gap_eV": 0.18, "onset_of_direct_absorption_at_10_per_μm_eV": 3.03, "direct_absorption_at_589_nm_per_μm": 0, "efficiency_of_an_ideal_solar_cell_0.5_μm_thick_by_direct_absorption_percent": 4.3}, "ground_state": {"method": "r²SCAN+U", "program": "dft", "energy_above_hull_meV_per_atom": 41, "magnetic_order": "ferromagnetic", "kind_of_order_is_decided_in_this_method": false}, "notes_on_the_results": {"notes": ["Every transition is moved up by 1.68 eV, which makes the least direct gap 2.92 eV, as in HSE06. The band gap in HSE06 is 2.74 eV, and without phonons nothing is absorbed between the two.", "The transition across r²SCAN+U's least direct gap, at the zone-boundary point k = (0, 0.5, 1), is forbidden or nearly so: its Kane energy 2|p|²/m is under 0.01 eV. No transition at that point up to 3.0 eV higher has a mean Kane energy of 1 eV.", "The polarisations' onsets lie close together: their spread, from where one reaches 1 per μm to where all do, is 0.03 eV.", "Up to 10 eV, the mean ε₂, smoothed by 0.1 eV, has peaks of 1.4 at 3.1 eV, 2.4 at 4.4 eV, 3.5 at 5.2 eV and 2.5 at 7.3 eV.", "Sunlight (AM1.5G) offers 3.6 mA/cm² above the band gap of 2.74 eV, of which a film 500 nm thick on a mirror, with no reflection at its front, absorbs 1.9 by direct transitions. With only the radiative loss of a perfect absorber with that gap, a film's efficiency would be 4.3%. That is as uncertain as the absorption near the edge.", "The shift exceeds the gap that it corrects, so the strength of the absorption near the edge is uncertain. Where that absorption is strong, the index is uncertain too, even at long wavelengths. In a magnet one shift for all transitions is crude, and those within an ion's own shell, which colour many such crystals, are missing.", "The remaining notes are on the crystal's structure and ground state.", "The magnetic order is undecided, since the lowest states are too close to rank with confidence.", "The gap depends on the order: in r²SCAN+U and on the same k-points, another state, with opposed spins and no net moment, has a gap that is 0.09 eV wider."]}, "run_times": {"this_property": ["HSE06 single point with band energies (10 atoms, 4×4×4 k-mesh, bands at 1 k-point, spin-polarised): 16 s on 16 vCPUs (AMD EPYC).", "r²SCAN+U single point with independent-particle optics (10 atoms, 8×8×8 k-mesh, 71 bands, k·p interpolation between the k-points, spin-polarised): 30 s on 16 vCPUs (AMD EPYC).", "r²SCAN+U single point with independent-particle optics (10 atoms, 8×8×8 k-mesh, 1 k-point for the optics, 24 empty bands, spin-polarised): 19 s on 16 vCPUs (AMD EPYC).", "Together these used 17 vCPU-minutes."]}}